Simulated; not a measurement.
{"formula": "Sc3PtGa3Ge2", "space_group": "P-62m", "property": "Bader charges", "method": {"name": "r²SCAN, with Bader's analysis of the density", "program": "our DFT code", "known_error": "In our tests on over 100 crystals, our DFT code's and VASP's mean charges of an element differed by 0.01 e in the median, and by about 0.3 e at most, in perchlorates, where our DFT code's match a calculation with all the electrons."}, "notes": ["A Bader charge is not an oxidation state: in a salt it's usually smaller, and in an alloy it also counts how the atoms share the space.", "Our own script averages the atoms' charges, and gives any maximum of the density on a bond between two like atoms of a non-metal or metalloid to those atoms.", "Electrons between the atoms, as in an electride, count as an atom's unless the density has a maximum there.", "The values leave out spin–orbit coupling."], "structure": {"cell": {"a": 6.694, "c": 4.045}, "sites": [["Sc", "3f", 0.4154, 0, 0], ["Pt", "1a", 0, 0, 0], ["Ga", "3g", 0.7568, 0, 0.5], ["Ge", "2d", "1/3", "2/3", 0.5]], "relaxed_in": "r²SCAN", "starting_structure": "a calculated one from the Alexandria database"}, "values": {"mean_charges_e": {"Sc": 1.51, "Pt": -1.76, "Ga": 0.08, "Ge": -1.5}, "mean_basin_volumes_Å3": {"Sc": 11.7, "Pt": 24.3, "Ga": 16.1, "Ge": 24.7}}, "ground_state": {"method": "r²SCAN", "program": "our DFT code", "energy_above_hull_meV_per_atom": 0, "magnetic_order": "none"}, "run_times": {"this_property": ["Our DFT code, r²SCAN single point with Bader charges (9 atoms, 768 k-points): 35 s on 4 vCPUs (AMD EPYC)."]}}